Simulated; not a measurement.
{"formula": "Ba2Cu2IrO6", "space_group": "C2/m", "property": "Bader charges", "method": {"name": "r²SCAN+U (U = 3 eV on Cu), with Bader's analysis of the density", "program": "our DFT code", "known_error": "In our tests on over 100 crystals, our DFT code's and VASP's mean charges of an element differed by 0.01 e in the median, and by about 0.3 e at most, in perchlorates, where our DFT code's match a calculation with all the electrons."}, "notes": ["A Bader charge is not an oxidation state: in a salt it's usually smaller, and in an alloy it also counts how the atoms share the space.", "Our own script averages the atoms' charges, and gives any maximum of the density on a bond between two like atoms of a non-metal or metalloid to those atoms.", "The values leave out spin–orbit coupling.", "The remaining notes are on the crystal's structure and ground state.", "The ground state's two gaps alone don't show whether spin–orbit coupling has inverted the bands.", "The magnetic orders were compared without spin–orbit coupling, which is strong on Ir, and can change which is lowest.", "r²SCAN+U can choose the wrong magnetic order, or give one to a crystal that really has none."], "caution": "The crystal's structure or ground state is in some doubt; see the notes after the results.", "structure": {"cell": {"a": 10.434, "b": 5.817, "c": 6.482, "beta": 127.2}, "sites": [["Ba", "4i", 0.2336, 0, 0.6764], ["Cu", "4i", 0.4084, 0, 0.2502], ["Ir", "2a", 0, 0, 0], ["O", "4i", 0.2336, 0, 0.2614], ["O", "8j", 0.0008, 0.2291, 0.7817]], "relaxed_in": "r²SCAN+U (U = 3 eV on Cu)", "starting_structure": "a calculated one from the Alexandria database"}, "values": {"mean_charges_e": {"Ba": 1.59, "Cu": 0.74, "Ir": 2.13, "O": -1.13}, "mean_basin_volumes_Å3": {"Ba": 22.8, "Cu": 12.2, "Ir": 10.9, "O": 12.6}}, "ground_state": {"method": "r²SCAN+U", "program": "our DFT code", "energy_above_hull_meV_per_atom": 72, "magnetic_order": "antiferromagnetic", "kind_of_order_is_decided_in_this_method": false}, "notes_on_the_results": {"notes": ["The remaining notes are on the crystal's structure and ground state.", "The crystal's relaxation began in space group R-3m with 11 atoms in the primitive cell, and didn't keep that symmetry.", "The magnetic order is undecided, since the states that were compared may fill their orbitals differently.", "The crystal has moments on Ir, which has no U, and in our tests on such compounds so narrow a gap in r²SCAN+U was typically a seventh of HSE06's."]}, "run_times": {"this_property": ["Our DFT code, r²SCAN+U single point with Bader charges (22 atoms, 350 k-points, spin-polarised): 1.8 min on 16 vCPUs (AMD EPYC)."]}}